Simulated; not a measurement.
{"formula": "Ca2SnO4", "space_group": "Imma", "property": "electronic permittivity and Born charges", "method": {"name": "HSE06 perturbation theory, with the ions held, on the structure from r²SCAN", "program": "dft", "known_error": "In our tests of HSE06 on 19 crystals without moments, the electronic permittivity was typically 2% from the measured one, and at worst 35% too low."}, "notes": ["Those differ slightly, which adds to the error of any difference between the runs, and can by itself fail a check.", "The indices and the reflectance, at normal incidence, hold well below the gap and above the vibrations, and the polarisability is by Clausius and Mossotti's relation. A single permittivity is a mean over directions, and the single index and the reflectance follow from the mean electronic permittivity. The principal indices are listed lowest first, and the birefringence is their spread.", "Tensors have x along a and y in the plane of a and b, and a Born tensor is that of the atom at its site's listed position, with a row for each direction of the field. An element's sites are numbered in the structure's order.", "The structure's stability wasn't tested in HSE06.", "The values leave out spin–orbit coupling.", "The remaining notes are on the crystal's structure and ground state.", "The gap in r²SCAN is typically 20 to 30% too narrow, by our tests."], "caution": "Some of these results are doubtful; see the notes after them.", "values": {"electronic_permittivity": 3.23, "refractive_index": 1.8, "principal_refractive_indices": [1.75, 1.801, 1.842], "birefringence": 0.092, "reflectance_below_the_gap": 0.081, "electronic_polarisability_Å3_per_formula_unit": 10.4, "electronic_permittivity_tensor": [[3.39, 0, 0], [0, 3.06, 0], [0, 0, 3.24]], "born_charges_e": [{"site": "Ca1", "mean": 2.25, "tensor": [[2.15, 0, 0], [0, 2.4, 0.67], [0, 0.75, 2.21]]}, {"site": "Ca2", "mean": 2.38, "tensor": [[2.21, 0, 0], [0, 2.45, 0], [0, 0, 2.47]]}, {"site": "Sn", "mean": 3.75, "tensor": [[4.65, 0, 0.18], [0, 2.88, 0], [0.16, 0, 3.72]]}, {"site": "O1", "mean": -2.12, "tensor": [[-2.39, 0, 0], [0, -2.15, 0.09], [0, 0.14, -1.82]]}, {"site": "O2", "mean": -2.07, "tensor": [[-2.11, 0, 0.13], [0, -1.72, 0], [0.09, 0, -2.37]]}]}, "structure": {"cell": {"a": 6.474, "b": 6.645, "c": 9.523}, "sites": [["Ca", "4a", 0, 0, 0], ["Ca", "4e", 0, 0.25, 0.6114], ["Sn", "4c", 0.25, 0.25, 0.25], ["O", "8h", 0, 0.0373, 0.2486], ["O", "8i", 0.24, 0.25, 0.0364]], "relaxed_in": "r²SCAN", "starting_structure": "a guess, made by putting other elements into another crystal's structure, and relaxing or resizing it with learned potentials"}, "ground_state": {"method": "r²SCAN", "program": "dft", "energy_above_hull_meV_per_atom": 77, "magnetic_order": "none"}, "notes_on_the_results": {"notes": ["The field's k-mesh was a little too coarse. So HSE06's response is corrected by two thirds of the change that r²SCAN shows from that mesh to a converged one, since HSE06's electronic permittivity changed by about that share in our tests. Uncorrected, the mean electronic permittivity is 3.21.", "The remaining notes are on the crystal's structure and ground state.", "The crystal lies 77 meV per atom above another structure of this formula, a measured one (COD 1529022) in space group Pbam."]}, "run_times": {"this_property": ["HSE06 single point (14 atoms, 16 k-points): 10 s on 16 vCPUs (AMD EPYC).", "HSE06 DFPT permittivity and Born charges with their ground state (14 atoms, 16 k-points): 5.7 min on 16 vCPUs (AMD EPYC).", "r²SCAN DFPT permittivity and Born charges with their ground state (14 atoms, 16 k-points): 75 s on 4 vCPUs (AMD EPYC).", "r²SCAN DFPT permittivity and Born charges with their ground state (14 atoms, 48 k-points, further k-points of its own for the field's response): 9 s on 16 vCPUs (AMD EPYC).", "Together these used 1.7 vCPU-hours."]}}